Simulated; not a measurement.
{"formula": "Sc2O3", "space_group": "Ia-3", "property": "pair of antisites", "of": {"defect": "O and Sc on each other's sites", "ends_as": "another defect, in which an exchanged atom lies far from the site that it was given", "charge": 0}, "method": {"name": "r²SCAN supercell, relaxed in a fixed cell", "program": "our DFT code", "known_error": "It wasn't checked against measurement; in seven tests a larger cell changed it by up to 0.34 eV, and may change it by more where the two atoms aren't neighbours or leave their sites."}, "notes": ["Two nearby atoms of unlike elements, from among O and Sc, were exchanged in a supercell of 80 atoms that repeats every 9.8 Å, and all atoms were relaxed in the fixed cell.", "Only the neutral defect was calculated, though in a crystal with a gap a charged one may cost less.", "An element's sites are numbered in the order in which the structure lists them.", "The remaining notes are on the crystal's structure and ground state.", "The gap in r²SCAN is typically 20 to 30% too narrow, by our tests."], "caution": "Some of these results are doubtful; see the notes after them.", "values": {"energy_to_exchange_two_nearby_atoms_eV": 15.48}, "structure": {"cell": {"a": 9.836}, "sites": [["Sc", "8a", 0, 0, 0], ["Sc", "24d", 0.2859, 0, 0.25], ["O", "48e", 0.0955, 0.1415, 0.6311]], "relaxed_in": "r²SCAN", "starting_structure": "a measured one from the Crystallography Open Database"}, "ground_state": {"method": "r²SCAN", "program": "our DFT code", "energy_above_hull_meV_per_atom": 0, "magnetic_order": "none"}, "notes_on_the_results": {"notes": ["The cheapest pair that stays exchanged is O–Sc2 (4.05 Å), whose exchange takes 15.48 eV.", "The exchanged Sc ends 1.9 Å and the exchanged O ends 1.8 Å from the site that it was given, so the energy is that of what the swap turns into, and not of a plain pair of antisites. The distances that shorten by 0.4 Å or more, to under 3.6 Å, are 3 Sc–Sc from 3.74 to 2.65 Å, 1 O–Sc from 3.23 to 1.90 Å, 1 O–Sc from 3.23 to 2.04 Å, 1 O–Sc from 3.75 to 2.08 Å, 3 O–Sc from 3.87 to 2.16 Å, 1 O–Sc from 2.74 to 2.17 Å and 15 more, which may include new bonds. Besides, 2 Sc and 1 O move by 1.8 to 2.1 Å.", "The crystal's gap in r²SCAN is 4.44 eV, and the swap leaves 2.0 electrons in it, about 0.3 eV above the valence band, and 2.0 electrons in it, about 0.7 eV above the valence band, and 2.0 electrons in it, about 3.0 eV above the valence band, and 2.0 empty states in it, about 4.1 eV above the valence band. Further empty levels lie down to about 0.3 eV under the conduction band, and further filled levels lie up to about 0.2 eV above the valence band.", "A learned potential (PET-OMat) gave DFT its first guess, and looked for other minima only for other pairs. O–Sc2 (2.08 Å), O–Sc2 (2.12 Å), O–Sc2 (2.16 Å), O–Sc1 (2.12 Å), O–Sc1 (4.00 Å), O–Sc1 (4.41 Å), O–Sc2 (4.20 Å) and O–Sc2 (4.18 Å) don't count, since on relaxing one of the two atoms goes back to its own site, or to another site of its element, or a like atom takes the site that it left. O–Sc1 (3.87 Å), O–Sc2 (3.68 Å), O–Sc2 (3.90 Å) and O–Sc2 (4.16 Å) don't count, since in that potential one of the two atoms goes back to its own site. The relaxation kept any symmetry that the pair has, which may be all that stops its atoms from going back.", "The remaining notes are on the crystal's structure and ground state.", "Only estimates put some other structures of this formula higher, so one may still be lower. They rest partly on a stored DFT result in ABINIT's r²SCAN, shifted by a fit to the scale of our DFT code's r²SCAN, and partly on a structure that a learned potential relaxed, and DFT didn't."]}, "run_times": {"this_property": ["The learned potential PET-OMat, relaxations of a supercell with an antisite pair, 2 runs (80 atoms): 46 s (4 defect positions) and 2.1 min (9 defect positions) on 16 vCPUs (AMD EPYC).", "Our DFT code, r²SCAN relaxation in a fixed cell, 10 runs (80 atoms, 2×2×2 k-mesh): from 64 s (4 steps) to 20 min (30 steps) on 16 vCPUs, summing to 74 min.", "Our DFT code, r²SCAN single point, 19 runs (80 atoms): from 47 s (3×3×3 k-mesh) to 5.0 min (2×2×2 k-mesh, spin-polarised) on 16 vCPUs, summing to 36 min.", "Our DFT code, r²SCAN single point, 2 runs (40 atoms): 12 s (16 k-points) and 17 s (54 k-points) on 4 vCPUs (AMD EPYC).", "Together these used 30 vCPU-hours.", "Its runs, timed or not, include those on the perfect crystal."]}}